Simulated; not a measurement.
{"formula": "Ba4HfO6", "space_group": "R-3c", "property": "core-level binding energy in X-ray photoemission", "of": {"line": "Hf 4f7/2"}, "method": {"name": "HSE06 without the valence electrons' spin–orbit coupling, with a core electron taken out of one atom in a supercell of 44 atoms, and the valence electrons relaxed (ΔSCF)", "program": "dft", "known_error": "In our tests without moments, this calculation in HSE06 put 15 measured lines of elements past Ti too low by 0.4 to 2.8 eV, so only differences between one element's crystals should be set against measurements."}, "notes": ["The hole leaves the supercell charged. The DFT code adds 0.56 eV for its periodic images, with the electrons' permittivity of 3.9 to 4.2 that it gives in r²SCAN.", "Counted from the valence band's top, an energy tells as much of that top as of the atom's charge, and a spectrum that is counted from the Fermi level would lie higher.", "The energies are the calculation's own, with no measured line to set their scale. In the supercell, the DFT code's search for a lower state of the electrons was off. Satellites, vibrations and surfaces are left out.", "The remaining notes are on the crystal's structure and ground state.", "The gap in r²SCAN is typically 20 to 30% too narrow, by our tests."], "structure": {"cell": {"a": 10.391, "c": 12.909}, "sites": [["Ba", "6a", 0, 0, 0.25], ["Ba", "18e", 0.3612, 0, 0.25], ["Hf", "6b", 0, 0, 0], ["O", "36f", 0.0229, 0.1762, 0.4043]], "relaxed_in": "r²SCAN", "starting_structure": "a calculated one from the Alexandria database"}, "values": {"binding_energy_from_the_valence_band_top_eV": 13.2, "counted_from": "the valence band's top"}, "ground_state": {"method": "r²SCAN", "program": "dft", "energy_above_hull_meV_per_atom": 58, "magnetic_order": "none"}, "notes_on_the_results": {"notes": ["The same calculation in plain r²SCAN gives 14.45 eV. Part of that difference is the core's own, and alike in all of the element's crystals."]}, "run_times": {"this_property": ["HSE06 single point (22 atoms, 18 k-points): 21 s on 16 vCPUs (AMD EPYC).", "r²SCAN DFPT permittivity and Born charges with their ground state (22 atoms, 3×3×3 k-mesh, further k-points of its own for the field's response): 22 s on 16 vCPUs (AMD EPYC).", "pydefect, image-charge correction: 2 s on 4 vCPUs (Intel Xeon).", "HSE06 ΔSCF core-level binding energy from a ground state and a spin-polarised core-hole run (44 atoms, 9 k-points): 13 min on 16 vCPUs (AMD EPYC).", "r²SCAN single point (22 atoms, 18 k-points): 10 s on 4 vCPUs (AMD EPYC).", "r²SCAN ΔSCF core-level binding energy from a ground state and a spin-polarised core-hole run (44 atoms, 9 k-points): 36 s on 16 vCPUs (Intel Xeon).", "Together these used 3.9 vCPU-hours."]}}